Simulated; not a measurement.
{"formula": "LaInO3", "space_group": "P2_1/m", "property": "lattice thermal conductivity", "of": {"temperature_K": 300}, "method": {"name": "the phonons' Boltzmann equation with three-phonon, four-phonon and isotope scattering, and wave-like tunnelling between branches, on forces from r²SCAN", "program": "The DFT code, phono3py 4.13 and FourPhonon 1.3, with our own scripts for the force constants", "known_error": "In our test of r²SCAN near 300 K on 44 crystals that are bonded in three dimensions, it lay typically 13% above single crystals' measured values and 50% above polycrystals', and one in ten was off by a factor of 2."}, "notes": ["The crystal is taken as perfectly ordered, and any mixing of its elements on one kind of site, as in a solid solution, would usually lower the conductivity, and greatly if their masses differ widely.", "The conductivity is a mean over directions, for the perfect lattice as it is at 0 K, whether or not that survives to this temperature.", "The force constants were fitted to the forces in 142 randomly displaced supercells, with Born charges found by perturbation theory with r²SCAN.", "The strongest bonds set the cubic forces' share, which says little of a loosely held atom.", "The carriers' medians are weighted by the heat that each mode carries, and that of the free path needn't be the product of the other two. These medians follow whichever modes still carry the heat, so more scattering can raise them.", "The carriers' speed along a direction is only its part that way, and the figures that name no direction are of the mean.", "Branches are counted from the lowest at each wavevector.", "The phonons' mesh has 1,053 wavevectors, and a listed mode's share of the heat is that of all its equivalent wavevectors together. The modes nearest Γ also stand for the longer waves that the mesh misses, so their shares, and those of the lowest frequencies, depend on the mesh.", "Tunnelling between branches is in the conductivity, and is left out of the shares of the heat and of the medians.", "Wavevectors q are in the reciprocal axes of the conventional cell.", "The remaining notes are on the crystal's structure and ground state.", "The gap in r²SCAN is typically 20 to 30% too narrow, by our tests."], "structure": {"cell": {"a": 6.135, "b": 4.114, "c": 6.7, "beta": 105.23}, "sites": [["La", "2e", 0.0231, 0.25, 0.2475], ["In", "2e", 0.4919, 0.25, 0.6941], ["O", "2e", 0.1468, 0.25, 0.6531], ["O", "2e", 0.4504, 0.25, 0.3567], ["O", "2e", 0.8125, 0.25, 0.9005]], "relaxed_in": "r²SCAN", "starting_structure": "a calculated one from the Alexandria database"}, "values": {"conductivity_W_per_m_K": 6.3, "conductivity_by_axis_W_per_m_K": {"a": 5.7, "b": 8.7, "c": 3.7}, "principal_conductivities_W_per_m_K": [3.4, 6.8, 8.7], "isotopically_pure_conductivity_W_per_m_K": 6.3, "conductivity_in_100_nm_grains_W_per_m_K": 3.9, "conductivity_by_axis_within_one_100_nm_grain_W_per_m_K": {"a": 3.7, "b": 5.5, "c": 2.2}, "frequency_below_which_heat_is_carried_in_100_nm_grains_cm-1": {"50%": 71, "90%": 211}, "percent_of_heat_by_the_lowest_three_branches_in_100_nm_grains": 66, "lattice_thermal_diffusivity_mm2_per_s": 3.0, "isochoric_heat_capacity_MJ_per_m3_K": 2.11, "heat_carriers": {"median_free_path_nm": 45, "median_speed_km_per_s": 2.7, "median_lifetime_ps": 16, "percent_of_heat_capacity_that_carries_half_the_heat": 0.85}, "heat_carriers_along_the_best_direction": {"median_speed_km_per_s": 2.5, "median_lifetime_ps": 15, "percent_of_heat_capacity_that_carries_half_the_heat": 0.57}, "heat_carriers_along_the_worst_direction": {"median_speed_km_per_s": 1.6, "median_lifetime_ps": 16, "percent_of_heat_capacity_that_carries_half_the_heat": 0.44}, "frequency_below_which_heat_is_carried_cm-1": {"50%": 52, "90%": 150}, "percent_of_heat_by_frequency_cm-1": {"0 to 25": 19, "25 to 50": 30, "50 to 75": 20, "75 to 100": 11, "100 to 125": 6, "125 to 150": 3, "150 to 175": 2, "175 to 200": 2, "200 to 225": 1, "225 to 250": 1, "over 250": 5}, "percent_of_heat_by_branch": {"1": 21, "2": 35, "3": 23, "4": 2, "5": 3, "6": 2, "7 to 30": 14}, "modes_that_carry_the_most_heat": [{"branch": 2, "at": "q = (0, 1/13, 0)", "equivalent_wavevectors": 2, "frequency_cm-1": 21, "speed_km_per_s": 3.3, "lifetime_ps": 280, "percent_of_heat": 4.7}, {"branch": 2, "at": "q = (0, 0, 1/9)", "equivalent_wavevectors": 2, "frequency_cm-1": 18, "speed_km_per_s": 3.1, "lifetime_ps": 260, "percent_of_heat": 3.3}, {"branch": 3, "at": "q = (1/9, 0, 0)", "equivalent_wavevectors": 2, "frequency_cm-1": 34, "speed_km_per_s": 5.6, "lifetime_ps": 53, "percent_of_heat": 2.5}, {"branch": 3, "at": "q = (0, 1/13, 1/9)", "equivalent_wavevectors": 4, "frequency_cm-1": 47, "speed_km_per_s": 5.5, "lifetime_ps": 30, "percent_of_heat": 2.2}, {"branch": 3, "at": "q = (1/9, 1/13, 0)", "equivalent_wavevectors": 4, "frequency_cm-1": 52, "speed_km_per_s": 5.8, "lifetime_ps": 23, "percent_of_heat": 1.9}, {"branch": 3, "at": "q = (0, 1/13, 0)", "equivalent_wavevectors": 2, "frequency_cm-1": 37, "speed_km_per_s": 5.7, "lifetime_ps": 38, "percent_of_heat": 1.9}, {"branch": 2, "at": "q = (1/9, 0, 0)", "equivalent_wavevectors": 2, "frequency_cm-1": 20, "speed_km_per_s": 3.1, "lifetime_ps": 120, "percent_of_heat": 1.7}, {"branch": 3, "at": "q = (0, 0, 1/9)", "equivalent_wavevectors": 2, "frequency_cm-1": 28, "speed_km_per_s": 5.3, "lifetime_ps": 40, "percent_of_heat": 1.5}], "heat_capacity_weighted_anharmonic_linewidth_percent_of_frequency": 2.7, "cubic_forces_at_classical_thermal_displacements_percent_of_harmonic": 17, "four_phonon_percent_of_heat_carrying_phonons_scattering": 5, "tunnelling_percent_of_conductivity": 5}, "ground_state": {"method": "r²SCAN", "program": "dft", "energy_above_hull_meV_per_atom": 82, "magnetic_order": "none"}, "notes_on_the_results": {"notes": ["The direction of the lowest principal value lies 19° from c.", "The conductivity would be 5% higher without four-phonon scattering, and unchanged in the relaxation-time approximation.", "Our own correction for the longest sound waves, which phono3py's mesh samples poorly, gives 13% of the conductivity.", "The grains' walls are taken to scatter every phonon. The conductivity in grains includes 0.29 W/(m K) of tunnelling, which was calculated again with the walls' scattering added to the modes' widths. The values by axis within one grain include tunnelling.", "Tunnelling isn't calculated again for the mean values without four-phonon scattering and with one isotope of each element, but is held at 0.29 W/(m K).", "By the fitted force constants, the lowest optical mode at Γ is 85 cm⁻¹, moving the atoms mostly along a, with 60% of its kinetic energy on La and 31% on In; and the lowest mode of the waves that double the cell, at q = (0, 0, 1/2), is 30 cm⁻¹, with 57% of its kinetic energy on In, 28% on La and 15% on O. Under 40 cm⁻¹ the fit can be off by tens of cm⁻¹, and can hide a weak instability. A mode can be low because its atoms are heavy, so these shares needn't show which atom is held most loosely.", "A separate calculation of its harmonic spectrum, by frozen waves, found no imaginary mode at its own wavevectors.", "The remaining notes are on the crystal's structure and ground state.", "The crystal lies 82 meV per atom above another structure of this formula, a measured one (COD 2013696) in space group Pnma."]}, "run_times": {"this_property": ["Drawing of randomly displaced supercells: 2 s on 4 vCPUs (AMD EPYC).", "r²SCAN single point, 124 runs: from 7 s (30 atoms, 4 k-points) to 21 s (30 atoms, 18 k-points) on 4 vCPUs (AMD EPYC), summing to 29 min.", "r²SCAN single point, 22 runs (50 atoms): from 6 s (2×2×2 k-mesh) to 16 s (9 k-points) on 16 vCPUs, summing to 3.6 min.", "r²SCAN DFPT permittivity and Born charges with their ground state (10 atoms, 54 k-points, further k-points of its own for the field's response): 14 s on 16 vCPUs (AMD EPYC).", "phono3py and FourPhonon, phonon Boltzmann transport with three-phonon scattering and randomly sampled four-phonon processes, after a fit of force constants to given forces (10 atoms, 1,053 three-phonon q-points): 5.4 min on 16 vCPUs (AMD EPYC).", "Together these used 4.4 vCPU-hours."]}}